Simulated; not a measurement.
{"formula": "Ba3SrSi2O8", "space_group": "P-3m1", "property": "relaxed structure and formation energy", "method": {"name": "r²SCAN", "program": "dft", "known_error": "On oxides and halides in our tests, it missed measured formation enthalpies by 0.07 eV per atom and volumes by 1% on average. Its competing phases and elements may have used one too. Put on one zero, their energies agreed within 0.13 meV per atom in nine of ten, but about one magnetic run in fifty ended in another state."}, "notes": ["A learned potential took the relaxation's first steps, and DFT finished it. No distortion of lower symmetry was looked for, except any that an order of spins or orbitals brings, so the crystal may be unstable against one.", "The hull is built from a list of measured and predicted phases of these elements, in the same method. Most of those were relaxed by a learned potential and then loosely by DFT, which in a few left the potential's cell as it was.", "A label such as Ba1 counts that element's sites, in the structure's order.", "The formation energy is relative to bcc Ba, fcc Sr (ferromagnetic in r²SCAN, unlike the real metal; the moments lower that metal by about 8 meV per Sr atom), diamond Si and O₂ molecules.", "Our list of phases has no other structure of this formula, so none was compared.", "The gap in r²SCAN is typically 20 to 30% too narrow, by our tests."], "values": {"formation_energy_eV_per_atom": -3.236, "energy_above_hull_meV_per_atom": 43, "cohesive_energy_eV_per_atom": 6.09, "band_gap_eV": 5.29, "gap_is_direct": true, "least_direct_gap_eV": 5.29, "density_g_per_cm3": 5.06, "volume_Å3_per_atom": 16.03, "magnetic_order": "none", "dimensions_of_bonding": 3, "is_polar": false, "nearest_neighbours_Å": {"Si–O": 1.61, "Ba–O": 2.42, "Sr–O": 2.42}, "neighbours": {"Ba1": "12 O (6 at 2.90 and 6 at 3.39 Å)", "Ba2": "10 O (1 at 2.42, 6 at 2.95 and 3 at 3.25 Å)", "Sr": "6 O at 2.42 Å [SrO₆ octahedron, angles 84 to 96°]", "Si": "4 O (1 at 1.61 and 3 at 1.65 Å) [SiO₄ tetrahedron]", "O1": "1 Si at 1.61 Å and 4 Ba (1 at 2.42 and 3 at 3.39 Å)", "O2": "1 Si at 1.65 Å, 1 Sr at 2.42 Å and 4 Ba (1 at 2.90, 2 at 2.95 and 1 at 3.25 Å)"}, "shortest_distances_of_other_pairs_Å": {"Ba–Si": 3.48, "Ba–Sr": 3.64}, "lowest_mixture_of_other_formulas": [{"formula": "Ba2SiO4", "space_group": "Pnma", "share_of_atoms": 0.5, "formation_energy_eV_per_atom": -3.263, "structure_is_from": "the Materials Project"}, {"formula": "BaSrSiO4", "space_group": "P2_12_12_1", "share_of_atoms": 0.5, "formation_energy_eV_per_atom": -3.295, "structure_is_by_analogy": true}], "energy_above_that_mixture_meV_per_atom": 43}, "structure": {"cell": {"a": 5.871, "c": 7.515}, "sites": [["Ba", "1a", 0, 0, 0], ["Ba", "2d", "1/3", "2/3", 0.3234], ["Sr", "1b", 0, 0, 0.5], ["Si", "2d", "1/3", "2/3", 0.7869], ["O", "2d", "1/3", "2/3", 1.0009], ["O", "6i", 0.1833, 0.8167, 0.7046]], "relaxed_in": "r²SCAN", "before_relaxation": {"source": "a calculated one, made by putting other elements into a structure from the Materials Project or the Crystallography Open Database and relaxing it with the learned potential PET-OMat", "space_group": "P-3m1", "cell": {"a": 5.941, "c": 7.63}, "sites": [["Ba", "1a", 0, 0, 0], ["Ba", "2d", "1/3", "2/3", 0.319], ["Sr", "1b", 0, 0, 0.5], ["Si", "2d", "1/3", "2/3", 0.7844], ["O", "2d", "1/3", "2/3", 0.9972], ["O", "6i", 0.1831, 0.8169, 0.7035]]}}, "notes_on_the_results": {"notes": ["Through its 12 O, Ba1 shares faces with 6 Ba and 2 Sr, edges with 6 Ba and 6 Si, and corners with 6 Ba. Through its 10 O, Ba2 shares faces with 6 Ba, 3 Sr and 1 Si, edges with 3 Si, and corners with 9 Ba and 1 Si. Through its 6 O, Sr shares faces with 8 Ba, and corners with 6 Si. Through its 4 O, Si shares a face with 1 Ba, edges with 6 Ba, and corners with 1 Ba and 3 Sr.", "No moments survive from a start with parallel spins.", "The band gap is direct, at Γ."]}, "run_times": {"relaxation_and_ground_state": ["The learned potential PET-MAD, first guess at the structure, which DFT may not use (14 atoms): 17 s on 4 vCPUs (Intel Xeon).", "r²SCAN single point, 2 runs (14 atoms): 12 s (48 k-points, spin-polarised) and 18 s (240 k-points) on 4 vCPUs (AMD EPYC).", "r²SCAN relaxation (14 atoms, 48 k-points, 5 steps): 9 s on 4 vCPUs (AMD EPYC).", "r²SCAN single point with band energies, 2 runs (14 atoms, 48 k-points): 11 s (bands at 7 k-points) and 16 s (bands at 38 k-points) on 4 vCPUs (AMD EPYC).", "Together these used 5.5 vCPU-minutes."]}}